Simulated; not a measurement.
{"film": "amorphous Ga₂O₃", "gas": "Ne", "method": "Plane-wave PAW DFT in VASP 6.6.1, at Γ, in fixed periodic cells with one neutral molecule or atom of the gas. The learned potential PET-MAD-S 1.6, with D3, proposed the sites and paths, and chose the optimiser's steps. Any structure here was then relaxed on r²SCAN+rVV10's own forces, with a cutoff of 400 eV and VASP's standard PAW datasets for most non-metals. Those settings also gave the vibrations, and leave multiple bonds such as N₂'s about 1% too long. Energies are single points at those structures, with more accurate datasets and a cutoff of 600 eV, in r²SCAN+rVV10, rev-vdW-DF2, PBE0-D3(BJ) and r²SCAN. The last lacks long-range dispersion, and any of them may prefer another site or path than the first's. Spin is assumed to be absent. Energies have no zero-point or thermal term, unless they say so.", "cells": "The film is modelled by 6 periodic cells, with no surface, which were chosen from 8 for a low energy and a wide gap. First the learned potential PET-MAD-S 1.6 quenched them from the melt at a median of about 50 K/ps, with springs to keep hot anions from pairing. r²SCAN, in an earlier build of our DFT code, then aged each by keeping whichever of over 100 local disturbances lowered it, and r²SCAN+rVV10 relaxed it to zero stress. This case tried 5 of them, with their atoms relaxed again in VASP.", "check_against_measurements": "This case has no verdict of its own. r²SCAN+rVV10's medians, with zero-point energy, were compared with measurements by marks that were set beforehand. Plain, melt-quenched amorphous SiO₂ passes, against silica glass. For He, Ne, H₂, O₂, Ar and N₂ the barriers to diffusion are off by 0.11 eV (14%) on average, and the permeabilities, at 200 to 1,000 °C, by a factor of 5. With Kr too, the permeabilities' activation energies are off by 0.16 eV (19%). Ar's barriers are too high, and O₂'s and N₂'s too low. SiO₂ of ordinary density that was built by bond switching is too open: its permeabilities are about 30 times too high, and their activation energies just miss their mark of 25%. A looser set of four barriers to diffusion, whose real films may differ from these cells, is off by 44%, and misses its mark of 35%. He's in amorphous ZrSiO₄ is within 1%, and water's is too low by under 10% in SiO₂ and by about a quarter in porous SiCOH, but H₂'s in hydrogenated carbon is six times too high. Against membranes that probably have pores or defects, with no mark, the activation energies of He and H₂ in SiC:H are six to eight times too high, and in the most methylated SiCOH, He's is about 20% too high and CO₂'s a third of the measured one. So a deposited film may pass a gas far more easily than these cells do.", "known_errors": "These are of the barrier to permeation in r²SCAN+rVV10, with percentages of the values' mean size. A case's cells scatter by 0.42 eV (37%) on average, as a standard deviation, so a median of five is itself rough. In cells of 22 films, nearly all of light elements, eight k-points or single points in a second code (our DFT code) each moved it by under 0.01 eV (under 1%) on average. Relaxing at the final settings moved it by 0.02 eV (1%), mostly through one cell that fell by a fifth. In the learned potential, eight copies of the cell with one molecule lowered it by 0.04 eV (3%) on average, and by up to 0.12 eV, in the 20 that converged. A harder search from another seed gave the same value, to 0.03 eV, in 24 of 28 cells, a lower one in two, a higher one in one, and no path in one. ", "film_alone": {"atoms_in_a_cell": {"Ga": 42, "O": 63}, "density_g_per_cm3": 5.38, "median_gap_at_Γ_eV": {"r²SCAN+rVV10": 2.44, "rev-vdW-DF2": 1.9, "PBE0-D3(BJ)": 4.38, "r²SCAN": 2.48}}, "definitions": "A cell's path is the lowest that was found on which the gas can go on without end, in any one direction, through the periodic film. A window is a narrow place between two voids, and a top is a maximum of the energy along a path. The barrier to permeation is the highest top's energy minus the free gas's, and is negative where the whole path lies below that. The barrier to diffusion is that top's energy minus the cell's lowest site's, for a gas that has come to equilibrium among the sites. The gas has to stay whole, with no new covalent bond, though it may bind to a metal's ion, and H₂O, NH₃, HF and H₂ to any cation. Nothing here includes pinholes, cracks, grain boundaries, pores wider than a cell or transport after a reaction, any of which can carry far more in a real film. The potential searched the windows, dropping any hop in which the gas reacts, and it alone shows that a path joins up. DFT converged those of its tops that could be the highest, and their rivals, and then relaxed to both sides of the highest. A ring is a loop of the film's bonds at that top. The gas is followed in straight lines from the top to the minima on both sides, and may cross the smallest ring well before or after the top, which counts only if that ring is still whole. A larger ring is also named if one was found around the gas at the top. A top's lowest vibration is taken for the one along the path, and is left out. The gas's vibrations are harmonic, with the film held. One whose force constant is negative or under 0.05 eV/Å² is listed as soft, and is raised to that wherever it's used. The film's strain energy is that of its atoms as they stand, with the gas taken away, minus the relaxed film's. Two of the film's atoms count as bonded up to 0.33 Å beyond their covalent radii's sum, but not a metal to a metal, Si or Ge, nor two cations that only share an edge. A bond is listed as broken or made only if their distance also changes by more than 0.5 Å.", "cells_with_a_value": 5, "doubts": ["Some of these results are doubtful; see the notes after them."], "median_barrier_to_permeation_eV": {"r²SCAN+rVV10": 2.3, "rev-vdW-DF2": 2.5, "PBE0-D3(BJ)": 2.47, "r²SCAN": 2.44}, "methods_with_dispersion_agree_on_that": {"on_the_sign": true, "spread_eV": 0.2, "as_a_percent_of_r²SCAN+rVV10's": 9}, "median_barrier_to_diffusion_eV": {"r²SCAN+rVV10": 2.29, "rev-vdW-DF2": 2.19, "PBE0-D3(BJ)": 2.39, "r²SCAN": 2.31}, "r²SCAN+rVV10's_medians_with_the_gas's_zero-point_energy_eV": {"permeation": 2.34, "diffusion": 2.3}, "rough_permeability": {"about": "By transition-state theory at each cell's highest top alone: (kT/h) × (q_top/q_gas) × exp(−E/kT) × L²/(3V) ÷ RT. E is the barrier to permeation with no zero-point energy, L the path's repeat and V the cell's volume. q_top is the partition function of the gas's vibrations there, less the lowest, and q_gas the free ideal gas's in a unit volume, both from the bottoms of their wells. Every method takes r²SCAN+rVV10's vibrations. For a dilute gas, the flux through a film is this times the difference in pressure, divided by the thickness. It leaves out other paths and tops, tunnelling, the film's own motion and any change in the film on heating. It's therefore uncertain by a power of ten at best, and by many where the barrier is high, the film is cold or the cells differ.", "median_log10_of_mol_per_m_s_Pa": {"25 °C": {"r²SCAN+rVV10": -53.5, "rev-vdW-DF2": -56.8, "PBE0-D3(BJ)": -56.5, "r²SCAN": -55.9}, "200 °C": {"r²SCAN+rVV10": -39.0, "rev-vdW-DF2": -41.0, "PBE0-D3(BJ)": -40.9, "r²SCAN": -40.5}, "400 °C": {"r²SCAN+rVV10": -31.6, "rev-vdW-DF2": -33.0, "PBE0-D3(BJ)": -33.0, "r²SCAN": -32.7}}, "r²SCAN+rVV10's_in_each_cell": {"25 °C": [-53.5, -54.3, -48.9, -63.2, -51.9], "200 °C": [-39.0, -39.5, -36.1, -45.0, -38.0], "400 °C": [-31.6, -31.9, -29.5, -35.7, -30.9]}}, "by_cell": {"cell 1": {"search": "The potential tried 71 windows and relaxed 12 hops among 35 sites, in 8,086 force calls. The path repeats after 10.5 Å. DFT was run at 3 of its 4 tops, and at 0 of rival paths.", "highest_top": {"energy_above_the_free_gas_eV": {"r²SCAN+rVV10": 2.3, "rev-vdW-DF2": 2.69, "PBE0-D3(BJ)": 2.42, "r²SCAN": 2.44}, "r²SCAN+rVV10": {"it_is": "a converged saddle", "zero-point_energy_above_the_free_gas's_eV": 0.04, "gas's_wavenumbers_per_cm": [320, 390], "nearest_contacts_Å": "Ne···O 2.22, Ne···O 2.27, Ne···O 2.30, Ne···O 2.35, Ne···Ga 2.38, Ne···Ga 2.53", "gas's_Bader_charge": -0.06, "from_its_centre_to_the_untouched_film's_nearest_atom_Å": 1.52, "film's_largest_move_Å": "Ga 1.02", "film's_strain_energy_eV": 1.18, "film's_bonds_changed": {"broken": {"Ga–O": 2}, "made": {"Ga–O": 1}}, "film's_atoms_within_4_Å_of_that_centre": "O 1.03 -1.39 1.39; O 1.06 1.74 1.01; O -1.14 -1.19 -1.59; O -1.45 1.71 -0.68; Ga -1.93 -1.39 0.02; Ga 2.12 0.25 1.36; O 0.81 1.00 -2.23; Ga -1.09 0.68 -2.25; Ga -0.56 2.78 0.62; Ga 2.27 0.02 -1.97; O 3.01 -0.13 -0.26; O -2.88 -0.13 0.95; Ga 0.82 -2.99 0.43; O -1.12 -2.87 0.73; Ga -3.13 1.69 0.23; O -2.27 2.54 1.69; O -3.01 0.64 -2.38; Ga 1.44 -1.91 3.11; O 2.67 -1.81 -2.24; O 2.46 -0.29 3.13; O 1.12 3.66 -1.17"}}, "barrier_to_diffusion_eV": {"r²SCAN+rVV10": 2.41, "rev-vdW-DF2": 2.66, "PBE0-D3(BJ)": 2.39, "r²SCAN": 2.41}, "the_step_across_that_top_in_r²SCAN+rVV10": {"gas's_move_Å": 4.4, "film's_largest_move_Å": 0.6, "smallest_ring_found_that_the_gas_passes_through": "Ga₅O₅", "top_above_the_minima_on_its_two_sides,_at_the_relaxations'_settings_eV": [1.52, 0.62]}}, "cell 2": {"search": "The potential tried 72 windows and relaxed 43 hops among 31 sites, in 18,524 force calls. The path repeats after 10.8 Å. DFT was run at 2 of its 4 tops, and at 2 of rival paths.", "highest_top": {"energy_above_the_free_gas_eV": {"r²SCAN+rVV10": 2.34, "rev-vdW-DF2": 2.46, "PBE0-D3(BJ)": 2.67, "r²SCAN": 2.52}, "r²SCAN+rVV10": {"it_is": "a converged saddle", "zero-point_energy_above_the_free_gas's_eV": 0.05, "gas's_wavenumbers_per_cm": [310, 450], "nearest_contacts_Å": "Ne···O 2.20, Ne···O 2.21, Ne···O 2.29, Ne···O 2.30, Ne···Ga 2.43, Ne···Ga 2.62", "gas's_Bader_charge": -0.07, "from_its_centre_to_the_untouched_film's_nearest_atom_Å": 1.59, "film's_largest_move_Å": "O 0.65", "film's_strain_energy_eV": 0.89, "film's_bonds_changed": "none", "film's_atoms_within_4_Å_of_that_centre": "O 1.81 -0.12 1.25; O -1.87 0.68 -0.96; O 1.00 -0.54 -1.99; O -1.22 -0.80 1.77; Ga 2.26 -0.66 -0.60; Ga -2.53 -0.67 0.21; Ga -0.68 0.16 -2.55; Ga -1.50 2.28 -0.10; Ga 1.31 1.53 1.95; O 0.07 2.65 0.96; Ga 0.65 -0.99 2.60; O 2.31 -2.47 -0.19; O -0.29 -3.36 -0.85; O -2.57 -2.41 -0.42; O 3.44 0.77 -0.57; O 0.92 0.63 3.53; O -1.86 -1.20 -2.97; O -0.43 1.74 -3.44; O 1.83 2.77 -2.04; O 1.59 -2.61 2.42; Ga -1.57 -2.85 -2.15; O -1.22 3.44 -1.50"}}, "barrier_to_diffusion_eV": {"r²SCAN+rVV10": 2.29, "rev-vdW-DF2": 2.19, "PBE0-D3(BJ)": 2.45, "r²SCAN": 2.31}, "the_step_across_that_top_in_r²SCAN+rVV10": {"gas's_move_Å": 3.3, "film's_largest_move_Å": 0.3, "smallest_ring_found_that_the_gas_passes_through": "Ga₄O₄", "top_above_the_minima_on_its_two_sides,_at_the_relaxations'_settings_eV": [1.24, 1.35]}}, "cell 3": {"search": "The potential tried 74 windows and relaxed 52 hops among 46 sites, in 26,312 force calls. The path repeats after 10.8 Å. DFT was run at 1 of its 5 tops, and at 5 of rival paths.", "highest_top": {"energy_above_the_free_gas_eV": {"r²SCAN+rVV10": 2.03, "rev-vdW-DF2": 2.5, "PBE0-D3(BJ)": 2.15, "r²SCAN": 2.16}, "r²SCAN+rVV10": {"it_is": "a converged saddle", "zero-point_energy_above_the_free_gas's_eV": 0.04, "gas's_wavenumbers_per_cm": [320, 330], "nearest_contacts_Å": "Ne···O 2.34, Ne···O 2.36, Ne···Ga 2.36, Ne···Ga 2.45, Ne···O 2.46, Ne···O 2.47", "gas's_Bader_charge": -0.06, "from_its_centre_to_the_untouched_film's_nearest_atom_Å": 1.47, "film's_largest_move_Å": "O 1.30", "film's_strain_energy_eV": 1.16, "film's_bonds_changed": {"broken": {"Ga–O": 5}, "made": {"Ga–O": 4}}, "film's_atoms_within_4_Å_of_that_centre": "O 2.06 -0.83 0.72; O 0.06 1.25 2.00; Ga 0.66 -1.12 -1.97; Ga -2.28 -0.14 -0.90; O -0.92 -0.17 -2.28; O -1.80 1.69 -0.20; O 0.23 -2.44 -0.68; Ga 1.83 0.66 1.75; Ga -1.75 1.26 1.61; O -2.46 -0.36 1.09; O 2.22 -0.16 -1.84; Ga -0.69 3.15 -0.44; Ga 1.71 -2.81 0.53; O 1.18 3.21 -0.67; O -2.68 -2.01 -1.05; Ga 3.54 -0.78 -0.53; Ga -1.41 -3.39 -0.89; O 2.86 -2.59 -0.97"}}, "barrier_to_diffusion_eV": {"r²SCAN+rVV10": 1.69, "rev-vdW-DF2": 1.93, "PBE0-D3(BJ)": 1.6, "r²SCAN": 1.65}, "the_step_across_that_top_in_r²SCAN+rVV10": {"gas's_move_Å": 4.3, "film's_largest_move_Å": 0.4, "smallest_ring_found_that_the_gas_passes_through": "Ga₅O₅", "top_above_the_minima_on_its_two_sides,_at_the_relaxations'_settings_eV": [1.37, 1.31]}}, "cell 4": {"search": "The potential tried 74 windows and relaxed 137 hops among 64 sites, in 60,621 force calls. The path repeats after 10.6 Å. DFT was run at 4 of its 11 tops, and at 12 of rival paths. It found a dip beside the highest, and so searched on beyond that.", "highest_top": {"energy_above_the_free_gas_eV": {"r²SCAN+rVV10": 2.89, "rev-vdW-DF2": 3.07, "PBE0-D3(BJ)": 3.12, "r²SCAN": 3.05}, "r²SCAN+rVV10": {"it_is": "a converged saddle", "zero-point_energy_above_the_free_gas's_eV": 0.03, "gas's_wavenumbers_per_cm": [200, 320], "nearest_contacts_Å": "Ne···Ga 2.31, Ne···O 2.39, Ne···O 2.54, Ne···Ga 2.56, Ne···Ga 2.59, Ne···O 2.60", "gas's_Bader_charge": -0.06, "from_its_centre_to_the_untouched_film's_nearest_atom_Å": 0.73, "film's_largest_move_Å": "O 1.68", "film's_strain_energy_eV": 2.32, "part_of_that_which_stays_once_the_film_is_relaxed_without_the_gas_eV": 0.66, "film's_bonds_changed": {"broken": {"Ga–O": 5}, "made": {"Ga–O": 3}}, "film's_atoms_within_4_Å_of_that_centre": "Ga -1.80 -0.93 -1.10; O 1.62 -0.31 1.73; O -0.24 -1.69 -1.87; Ga 1.98 -1.57 0.41; Ga 0.94 1.31 2.03; O -1.59 0.92 -1.84; O 0.65 2.50 -0.47; O -0.87 1.92 1.65; O -2.65 -0.34 0.49; Ga 0.00 1.75 -2.10; Ga -2.44 1.04 1.65; O 1.66 1.15 -2.43; O 0.84 -2.98 0.69; O 2.63 -1.43 -1.31; O -1.89 -2.73 -0.21; Ga -0.21 -3.49 -0.83; Ga -0.60 3.51 0.55; Ga 2.40 2.60 -1.24; O -2.32 3.15 -0.25; O 3.35 1.56 1.35; Ga 2.60 -0.40 -2.95"}}, "barrier_to_diffusion_eV": {"r²SCAN+rVV10": 2.79, "rev-vdW-DF2": 2.75, "PBE0-D3(BJ)": 2.84, "r²SCAN": 2.79}, "the_step_across_that_top_in_r²SCAN+rVV10": {"gas's_move_Å": 2.0, "film's_largest_move_Å": 0.8, "smallest_ring_found_that_the_gas_passes_through": "Ga₅O₅", "larger_ring_found_around_the_gas_at_the_top": "Ga₆O₆", "top_above_the_minima_on_its_two_sides,_at_the_relaxations'_settings_eV": [0.4, 0.03]}}, "cell 5": {"search": "The potential tried 71 windows and relaxed 24 hops among 29 sites, in 13,994 force calls. The path repeats after 10.9 Å. DFT was run at 2 of its 5 tops, and at 0 of rival paths.", "highest_top": {"energy_above_the_free_gas_eV": {"r²SCAN+rVV10": 2.2, "rev-vdW-DF2": 2.38, "PBE0-D3(BJ)": 2.47, "r²SCAN": 2.37}, "r²SCAN+rVV10": {"it_is": "a converged saddle", "zero-point_energy_above_the_free_gas's_eV": 0.05, "gas's_wavenumbers_per_cm": [400, 420], "nearest_contacts_Å": "Ne···O 2.20, Ne···O 2.21, Ne···O 2.23, Ne···Ga 2.28, Ne···O 2.33, Ne···O 2.37", "gas's_Bader_charge": -0.06, "from_its_centre_to_the_untouched_film's_nearest_atom_Å": 2.03, "film's_largest_move_Å": "Ga 0.33", "film's_strain_energy_eV": 0.59, "film's_bonds_changed": "none", "film's_atoms_within_4_Å_of_that_centre": "O -1.00 1.92 0.37; O 1.00 0.18 1.96; O -0.95 -0.44 -1.97; Ga 0.58 -1.52 -1.60; O 1.88 -1.35 -0.25; O -0.42 -2.20 0.78; Ga -1.89 1.18 -1.13; Ga 0.90 1.99 1.25; Ga 1.28 -1.87 1.51; O 1.94 2.01 -0.54; Ga -1.64 -1.84 2.14; O -1.75 -0.06 2.76; O -0.32 -3.18 -1.72; Ga -1.62 -3.24 -0.29; Ga -0.03 0.07 3.65; O -2.85 -2.16 0.78; Ga -2.22 1.81 2.45; Ga -0.91 0.38 -3.64; O -0.42 2.22 3.04; O 0.21 -1.89 3.29; O 1.71 -1.50 -3.07; O -1.86 1.77 -2.89; O 0.85 0.95 -3.67; Ga 2.75 0.33 2.78; Ga 3.73 -1.20 -0.35; O -3.70 1.22 -0.74; O 3.86 0.25 0.97"}}, "barrier_to_diffusion_eV": {"r²SCAN+rVV10": 1.91, "rev-vdW-DF2": 1.84, "PBE0-D3(BJ)": 2.04, "r²SCAN": 1.94}, "the_step_across_that_top_in_r²SCAN+rVV10": {"gas's_move_Å": 5.0, "film's_largest_move_Å": 0.5, "smallest_ring_found_that_the_gas_passes_through": "Ga₄O₄", "top_above_the_minima_on_its_two_sides,_at_the_relaxations'_settings_eV": [1.31, 1.23]}}}, "notes_on_the_results": {"doubts": ["In r²SCAN+rVV10 the gas stops in a dip beside cell 4's highest top, and the top beyond that dip wasn't found, so the value is only a lower bound for that path.", "In cell 4, r²SCAN+rVV10 confirmed no saddle at 1 of the path's tops, and slid well aside and below the proposal there, so the value may be too low.", "The search in cell 4 stopped at its limit, so a lower path is more likely to have been missed there."]}, "run_times": ["r²SCAN+rVV10 relaxation and vibrations of the free gas, in VASP (1 atoms): 50 s on 16 vCPUs (AMD EPYC).", "single points in r²SCAN+rVV10, then rev-vdW-DF2, then r²SCAN, then PBE0-D3(BJ), in VASP, 16 runs (1 to 106 atoms): 209 to 4,579 s each on 16 vCPUs (AMD EPYC, Intel Xeon).", "r²SCAN+rVV10 relaxation of the film alone, in VASP, 9 runs (105 atoms): 362 to 1,696 s each on 16 vCPUs (AMD EPYC, Intel Xeon).", "the search for sites and paths with the learned potential PET-MAD-S 1.6, 5 runs (106 atoms): 1,378 to 9,421 s each on 16 vCPUs (AMD EPYC).", "r²SCAN+rVV10 relaxation of the gas at a site, in VASP, 12 runs (106 atoms): 284 to 715 s each on 16 vCPUs (AMD EPYC, Intel Xeon).", "r²SCAN+rVV10 search for the saddle at a top, in VASP, 32 runs (106 atoms): 616 to 8,777 s each on 16 vCPUs (AMD EPYC, Intel Xeon).", "r²SCAN+rVV10 relaxations from both sides of the highest top, in VASP, 5 runs (106 atoms): 1,985 to 4,984 s each on 16 vCPUs (AMD EPYC, Intel Xeon).", "single points in r²SCAN+rVV10, in VASP, 10 runs (105 atoms): 428 to 1,889 s each on 16 vCPUs (AMD EPYC, Intel Xeon).", "r²SCAN+rVV10 vibrations of the gas in the held film, in VASP, 10 runs (106 atoms): 600 to 1,286 s each on 16 vCPUs (AMD EPYC, Intel Xeon)."]}